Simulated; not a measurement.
{"series": "Crystals of Sc with 2 ligands bound by 1 N and 1 O, 1 ligand bound by 1 N and 2 O", "what_changes": "the ligands, or the crystal's form", "about": "These values are gathered from the members' own records, and the series may have further members that aren't given here. A pair of members is compared in the methods that have both. The methods disagree on it if two put it in opposite orders, each by more than any stated margin, and it's otherwise too close to tell if one is within that margin. Signs are counted likewise. A percentage is null where the mean size is within the margin. Agreement between methods doesn't show that they're right.", "quantities": [{"quantity": "the static energy of sublimation, in kJ/mol", "methods_and_checks": ["Plane-wave PAW DFT in VASP 6.6.1, at 520 eV, without spin–orbit coupling. rev-vdW-DF2 relaxed the crystal, with its cell and in its starting symmetry unless a mode at Γ proved clearly unstable, and the free molecule. r²SCAN-D4, r²SCAN+rVV10 and, in all but the dearest crystals, PBE0-D4 are single points on those structures. The compound is taken to stay this crystal and to evaporate whole: melting, other crystal forms, the loss of a ligand and decomposition weren't calculated, so a value doesn't show that it can be sublimed. In a check against measurements, rev-vdW-DF2 met our marks for enthalpies and temperatures, but missed our mark for changes between like compounds. They're mostly halides, carbonyls, cyclopentadienyls and β-diketonates, with no amide or alkoxide. Some vibrations, single points and gases' shapes were redone after its first scores. On 69 measured crystals the enthalpy's mean error was 13% in rev-vdW-DF2, 13% in r²SCAN-D4, 19% in r²SCAN+rVV10 and 11% in PBE0-D4, with biases of +8%, +3%, +17% and +3%. Part of that is the measurements', as two of one compound differ by 13% on average, in the 39 that have several. In rev-vdW-DF2 the change between 92 like pairs was off by 14 kJ/mol (81% of its mean size), with the right sign in 40 of the 53 changes of 10 kJ/mol or more. On 29, the kelvins at which a measured pressure is reached were off by 8%, 12%, 8% and 12%, in that order of methods, and the pressures by a mean 1.0, 1.6, 1.0 and 1.7 powers of ten. For the 16 metal-organics, hypothetical packings included, log10 of the calculated pressure over the measured one averaged +1.2, +1.9, +0.1 and +2.4, and 9 M(acac)3's entropies of sublimation were 12 to 20% too high, which r²SCAN+rVV10's high enthalpies offset. Hypothetical packings were off by 24% in 25 enthalpies and 15% in 6 temperatures, in rev-vdW-DF2. The worst temperature, ZrBr4's, was off by -44%."], "members": [{"member": "Sc(C11H20NO2)3 (C11H20NO2 is COCCN=C(C)C=C([O-])C(C)(C)C) in P-1, hypothetical, packed as its analogue in COD 4318579", "rev-vdW-DF2": 180.8, "r²SCAN-D4": 156.6, "r²SCAN+rVV10": 189.3, "PBE0-D4": 142.0}, {"member": "Sc(C12H22NO2)3 (C12H22NO2 is CCC(C=C([O-])C(C)(C)C)=NCCOC) in P2_1/c, hypothetical, packed as its analogue in COD 4318577", "rev-vdW-DF2": 187.1, "r²SCAN-D4": 164.9, "r²SCAN+rVV10": 198.4, "PBE0-D4": 148.8}], "agreement": {"margin": 2.0, "all methods": {"on_each_member's_sign": {"agree": 2, "disagree": 0}, "on_each_pair's_order": {"agree": 1, "disagree": 0}}, "r²SCAN-D4 against rev-vdW-DF2": {"on_each_member's_sign": {"agree": 2, "disagree": 0}, "on_each_pair's_order": {"agree": 1, "disagree": 0}, "mean_difference": -23.2, "mean_absolute_difference_as_percent_of_the_mean_size": 12.6, "mean_absolute_difference_in_changes_between_members_as_percent_of_their_mean_size": 31.7}, "r²SCAN+rVV10 against rev-vdW-DF2": {"on_each_member's_sign": {"agree": 2, "disagree": 0}, "on_each_pair's_order": {"agree": 1, "disagree": 0}, "mean_difference": 9.9, "mean_absolute_difference_as_percent_of_the_mean_size": 5.4, "mean_absolute_difference_in_changes_between_members_as_percent_of_their_mean_size": 44.4}, "PBE0-D4 against rev-vdW-DF2": {"on_each_member's_sign": {"agree": 2, "disagree": 0}, "on_each_pair's_order": {"agree": 1, "disagree": 0}, "mean_difference": -38.5, "mean_absolute_difference_as_percent_of_the_mean_size": 21.0, "mean_absolute_difference_in_changes_between_members_as_percent_of_their_mean_size": 7.9}}}]}